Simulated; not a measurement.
{"formula": "Co2Nb9S6", "space_group": "P-62m", "property": "relaxed structure and formation energy", "method": {"name": "r²SCAN", "program": "dft", "known_error": "On magnetic metals in our tests, it missed measured formation enthalpies by 0.08 eV per atom and volumes by 2% on average. Its competing phases and elements may have used any of our builds. Put on one zero, their energies agreed within 0.13 meV per atom in nine of ten, but about one magnetic run in fifty ended in another state."}, "notes": ["A learned potential took the relaxation's first steps, and DFT finished it. No distortion of lower symmetry was looked for, except any that an order of spins or orbitals brings, so the crystal may be unstable against one.", "The hull is built from a list of measured and predicted phases of these elements, in the same method. Most of those were relaxed by a learned potential and then loosely by DFT, which in a few left the potential's cell as it was.", "In our tests the cohesive energies of 22 transition metals missed by 0.4 eV per atom on average, and a compound carries its elements' errors in proportion.", "The states at the Fermi level are averaged over about 0.1 eV.", "A label such as Nb1 counts that element's sites, in the structure's order.", "Our list of phases has no other structure of this formula, so none was compared.", "r²SCAN can give a metal moments that are too large, or that the real one lacks, and can choose the wrong order."], "caution": "Some of these results are doubtful; see the notes after them.", "values": {"formation_energy_eV_per_atom": -0.871, "energy_above_hull_meV_per_atom": 0, "cohesive_energy_eV_per_atom": 5.88, "band_gap_eV": 0.0, "states_at_fermi_level_per_eV_per_atom": 0.35, "unenhanced_sommerfeld_coefficient_mJ_per_K2_per_mol_of_atoms": 0.83, "density_g_per_cm3": 6.14, "volume_Å3_per_atom": 18.23, "magnetic_order": "antiferromagnetic", "kind_of_order_is_decided_in_this_method": true, "net_moment_μB_per_formula_unit": 0.0, "dimensions_of_bonding": 3, "is_polar": false, "nearest_neighbours_Å": {"Nb–S": 2.41, "Co–Nb": 2.51}, "neighbours": {"Co": "9 Nb (6 at 2.51 and 3 at 3.01 Å)", "Nb1": "3 S (2 at 2.50 and 1 at 2.52 Å), 2 Co at 3.01 Å and 10 Nb (4 at 3.09, 4 at 3.16 and 2 at 3.37 Å)", "Nb2": "3 S (1 at 2.41 and 2 at 2.53 Å), 2 Co at 2.51 Å and 9 Nb at 3.09 to 3.55 Å", "S1": "5 Nb (1 at 2.52 and 4 at 2.53 Å)", "S2": "4 Nb (2 at 2.41 and 2 at 2.50 Å)"}, "shortest_distances_of_other_pairs_Å": {"Co–Co": 3.37}, "lowest_mixture_of_other_formulas": [{"formula": "Nb3S4", "space_group": "P6_3/m", "share_of_atoms": 0.492, "formation_energy_eV_per_atom": -1.303, "structure_is_from": "the Materials Project"}, {"formula": "Nb14S5", "space_group": "Pnma", "share_of_atoms": 0.273, "formation_energy_eV_per_atom": -0.649, "structure_is_from": "the Materials Project"}, {"formula": "NbCo", "space_group": "Pm-3m", "share_of_atoms": 0.235, "formation_energy_eV_per_atom": -0.127, "structure_is_from": "the Materials Project"}], "energy_above_that_mixture_meV_per_atom": -23}, "structure": {"cell": {"a": 10.307, "c": 3.368}, "sites": [["Co", "2c", "1/3", "2/3", 0], ["Nb", "3f", 0.4548, 0, 0], ["Nb", "6k", 0.199, 0.7375, 0.5], ["S", "3f", 0.6992, 0, 0], ["S", "3g", 0.2754, 0, 0.5]], "relaxed_in": "r²SCAN", "before_relaxation": {"source": "a guess, made by putting other elements into another crystal's structure, and relaxing or resizing it with learned potentials", "space_group": "P-62m", "cell": {"a": 10.311, "c": 3.395}, "sites": [["Co", "2c", "1/3", "2/3", 0], ["Nb", "3f", 0.454, 0, 0], ["Nb", "6k", 0.1998, 0.7366, 0.5], ["S", "3f", 0.699, 0, 0], ["S", "3g", 0.2743, 0, 0.5]]}}, "notes_on_the_results": {"notes": ["Through its 3 S, Nb1 shares corners with 10 Nb (Nb–S–Nb 76 to 85°). Through its 3 S, Nb2 shares an edge with 1 Nb, and corners with 9 Nb (Nb–S–Nb 76 to 153°). That count leaves out Co.", "The formation energy is relative to ferromagnetic fcc Co (lower in r²SCAN than its usual form), bcc Nb and orthorhombic S₈.", "The relaxed crystal is itself among the listed phases, one built by analogy with a form of Co₂Ta₉S₆.", "In its magnetic order, a distortion shifts atoms by up to 0.02 Å, which is averaged out in the structure that is given."]}, "run_times": {"relaxation_and_ground_state": ["The learned potential PET-OMat, first guess at the structure, which DFT may not use (17 atoms): 7 s on 4 vCPUs (Intel Xeon).", "r²SCAN single point, 3 runs (17 atoms): from 18 s (192 k-points, light settings) to 45 s (63 k-points, spin-polarised) on 4 vCPUs (AMD EPYC), summing to 1.7 min.", "r²SCAN single point, 21 runs (spin-polarised): from 13 s (17 atoms, 176 k-points, light settings) to 1.8 min (34 atoms, 160 k-points) on 16 vCPUs (AMD EPYC), summing to 16 min.", "r²SCAN relaxation, 9 runs (spin-polarised): from 34 s (17 atoms, 176 k-points, 6 steps) to 3.4 min (34 atoms, 160 k-points, 5 steps) on 16 vCPUs (AMD EPYC), summing to 11 min.", "r²SCAN single point (17 atoms, 192 k-points, spin-polarised, light settings): 38 s on 16 vCPUs (AMD EPYC).", "r²SCAN single point with band energies (34 atoms, 160 k-points, bands at 79 k-points, spin-polarised): 2.7 min on 16 vCPUs (AMD EPYC).", "Together these used 8.2 vCPU-hours."]}}